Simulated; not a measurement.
{"series": "RuH(PF3)* → Ru(PF3)* + H*, on the clean faces of conductors", "what_changes": "the face", "about": "These values are gathered from the members' own records, and the series may have further members that aren't given here. A pair of members is compared in the methods that have both. The methods disagree on it if two put it in opposite orders, each by more than any stated margin, and it's otherwise too close to tell if one is within that margin. Signs are counted likewise. A percentage is null where the mean size is within the margin. Agreement between methods doesn't show that they're right.", "quantities": [{"quantity": "the reaction's energy, in eV", "methods_and_checks": ["Plane-wave PAW DFT. rev-vdW-DF2 made the structures and vibrations, from starts that learned potentials proposed, and r²SCAN+rVV10, optB88-vdW and RPBE are single points on those structures. optB88-vdW is close kin to rev-vdW-DF2, so their agreement shows little, and RPBE has no dispersion, so it binds large fragments too weakly. A star marks what is adsorbed. Each fragment is alone in its cell on a clean face, where a film that grows is crowded and rough. Energies are electronic, with no zero-point energy unless they say so. Against 9 binding energies of H, O and small molecules on Ru, Rh and Ir, derived from measurements, the mean absolute error was 0.33 eV (29% of the mean size) in rev-vdW-DF2, 0.49 (43%) in r²SCAN+rVV10, 0.33 (29%) in optB88-vdW and 0.29 (25%) in RPBE. In rev-vdW-DF2, all of them were too strong. RPBE's error is mostly that of NH₃ and two alkanes, which it binds too weakly or not at all. In rev-vdW-DF2, 7 differences between them of over 0.2 eV (0.61 on average) were 25% off, and 100% had the right sign. So rev-vdW-DF2 missed our pass mark (0.2 eV and 25%, with differences under 50% off and 85% right in sign). Trends between faces are barely tested. No measured case had a halogen, a precursor or a large ligand, or was on Mo or a compound. In all 26 whole reactions that were checked against tabulated enthalpies (of metal halides, carbonyls and RuO₄), all four methods put the way from the gaseous precursor to the film too far uphill, by a mean 1.6 to 1.9 eV a molecule (47% to 57% of the mean size). Their spread doesn't show this error, and how it's shared among the steps is unknown."], "members": [{"member": "CsCl-type RuSi(110)", "rev-vdW-DF2": 0.5, "r²SCAN+rVV10": 0.54, "optB88-vdW": 0.49, "RPBE": 0.47}, {"member": "Ru(0001)", "note": "RuH(PF3)* has a ligand that touches its Ru only by another atom than the usual P, which is 3.30 Å away. RuH(PF3)* is 0.31 eV higher in rev-vdW-DF2 in the lowest pose found with no bond past the usual limit. Ru(PF3)* has a ligand that touches its Ru only by another atom than the usual P, which is 3.43 Å away. Ru(PF3)* is 0.45 eV higher in rev-vdW-DF2 in the lowest pose found with no bond past the usual limit.", "rev-vdW-DF2": -0.18, "r²SCAN+rVV10": -0.18, "optB88-vdW": -0.16, "RPBE": -0.15}, {"member": "RuAl(100)", "rev-vdW-DF2": 0.44, "r²SCAN+rVV10": 0.74, "optB88-vdW": 0.34, "RPBE": 0.33}, {"member": "RuAl(110)", "note": "RuH(PF3)* has a ligand that touches its Ru only by another atom than the usual P, which is 3.48 Å away.", "rev-vdW-DF2": 0.29, "r²SCAN+rVV10": 0.38, "optB88-vdW": 0.29, "RPBE": 0.15}], "agreement": {"margin": 0.05, "all methods but RPBE": {"on_each_member's_sign": {"agree": 4, "disagree": 0}, "on_each_pair's_order": {"agree": 4, "disagree": 1, "too_close_to_tell": 1}}, "all methods": {"on_each_member's_sign": {"agree": 4, "disagree": 0}, "on_each_pair's_order": {"agree": 4, "disagree": 1, "too_close_to_tell": 1}}, "r²SCAN+rVV10 against rev-vdW-DF2": {"on_each_member's_sign": {"agree": 4, "disagree": 0}, "on_each_pair's_order": {"agree": 5, "disagree": 1}, "mean_difference": 0.108, "mean_absolute_difference_as_percent_of_the_mean_size": 30.5, "mean_absolute_difference_in_changes_between_members_as_percent_of_their_mean_size": 43.4}, "optB88-vdW against rev-vdW-DF2": {"on_each_member's_sign": {"agree": 4, "disagree": 0}, "on_each_pair's_order": {"agree": 5, "disagree": 0, "too_close_to_tell": 1}, "mean_difference": -0.0225, "mean_absolute_difference_as_percent_of_the_mean_size": 9.2, "mean_absolute_difference_in_changes_between_members_as_percent_of_their_mean_size": 16.9}, "RPBE against rev-vdW-DF2": {"on_each_member's_sign": {"agree": 4, "disagree": 0}, "on_each_pair's_order": {"agree": 6, "disagree": 0}, "mean_difference": -0.0625, "mean_absolute_difference_as_percent_of_the_mean_size": 22.0, "mean_absolute_difference_in_changes_between_members_as_percent_of_their_mean_size": 26.9}}}, {"quantity": "the barrier, as the rise from the reactants to the highest of them, the top and the products, in eV", "methods_and_checks": ["Plane-wave PAW DFT. rev-vdW-DF2 made the structures and vibrations, from starts that learned potentials proposed, and r²SCAN+rVV10, optB88-vdW and RPBE are single points on those structures. optB88-vdW is close kin to rev-vdW-DF2, so their agreement shows little, and RPBE has no dispersion, so it binds large fragments too weakly. A star marks what is adsorbed. Each fragment is alone in its cell on a clean face, where a film that grows is crowded and rough. Energies are electronic, with no zero-point energy unless they say so. Against 15 barriers of small molecules on Ru, Rh, Ir and NiAl, derived from measurements (three are those of functionals that match molecular beams, one of them RPBE), the mean absolute error was 0.41 eV (46% of the mean size) in rev-vdW-DF2, 0.50 (55%) in r²SCAN+rVV10, 0.35 (39%) in optB88-vdW and 0.16 (18%) in RPBE. On average rev-vdW-DF2 put the 7 from the gas 0.56 eV (77%) too low, the 5 splittings on the surface 0.29 eV (31%) too low and the 3 recombinations 0.28 eV (22%) too high. In rev-vdW-DF2, 29 differences between them of over 0.2 eV (0.87 on average) were 58% off, and 86% had the right sign. So rev-vdW-DF2 missed our pass mark (0.2 eV and 25%, with differences under 50% off and 85% right in sign). RPBE met it. Trends between faces are barely tested. No measured case had a halogen, a precursor or a large ligand, or was on Mo or a silicide. In all 26 whole reactions that were checked against tabulated enthalpies (of metal halides, carbonyls and RuO₄), all four methods put the way from the gaseous precursor to the film too far uphill, by a mean 1.6 to 1.9 eV a molecule (47% to 57% of the mean size). Their spread doesn't show this error, and how it's shared among the steps is unknown."], "members": [{"member": "CsCl-type RuSi(110)", "rev-vdW-DF2": 0.61, "r²SCAN+rVV10": 0.69, "optB88-vdW": 0.59, "RPBE": 0.63}, {"member": "Ru(0001)", "note": "RuH(PF3)* has a ligand that touches its Ru only by another atom than the usual P, which is 3.30 Å away. RuH(PF3)* is 0.31 eV higher in rev-vdW-DF2 in the lowest pose found with no bond past the usual limit. Ru(PF3)* has a ligand that touches its Ru only by another atom than the usual P, which is 3.43 Å away. Ru(PF3)* is 0.45 eV higher in rev-vdW-DF2 in the lowest pose found with no bond past the usual limit.", "rev-vdW-DF2": 0.17, "r²SCAN+rVV10": 0.19, "optB88-vdW": 0.19, "RPBE": 0.22}, {"member": "RuAl(100)", "rev-vdW-DF2": 0.75, "r²SCAN+rVV10": 0.85, "optB88-vdW": 0.77, "RPBE": 0.77}, {"member": "RuAl(110)", "note": "RuH(PF3)* has a ligand that touches its Ru only by another atom than the usual P, which is 3.48 Å away. ", "rev-vdW-DF2": 0.53, "r²SCAN+rVV10": 0.66, "optB88-vdW": 0.53, "RPBE": 0.44}], "agreement": {"margin": 0.05, "all methods but RPBE": {"on_each_member's_sign": {"agree": 4, "disagree": 0}, "on_each_pair's_order": {"agree": 5, "disagree": 0, "too_close_to_tell": 1}}, "all methods": {"on_each_member's_sign": {"agree": 4, "disagree": 0}, "on_each_pair's_order": {"agree": 5, "disagree": 0, "too_close_to_tell": 1}}, "r²SCAN+rVV10 against rev-vdW-DF2": {"on_each_member's_sign": {"agree": 4, "disagree": 0}, "on_each_pair's_order": {"agree": 5, "disagree": 0, "too_close_to_tell": 1}, "mean_difference": 0.0825, "mean_absolute_difference_as_percent_of_the_mean_size": 16.0, "mean_absolute_difference_in_changes_between_members_as_percent_of_their_mean_size": 19.2}, "optB88-vdW against rev-vdW-DF2": {"on_each_member's_sign": {"agree": 4, "disagree": 0}, "on_each_pair's_order": {"agree": 6, "disagree": 0}, "mean_difference": 0.005, "mean_absolute_difference_as_percent_of_the_mean_size": 2.9, "mean_absolute_difference_in_changes_between_members_as_percent_of_their_mean_size": 7.7}, "RPBE against rev-vdW-DF2": {"on_each_member's_sign": {"agree": 4, "disagree": 0}, "on_each_pair's_order": {"agree": 6, "disagree": 0}, "mean_difference": 0.0, "mean_absolute_difference_as_percent_of_the_mean_size": 8.7, "mean_absolute_difference_in_changes_between_members_as_percent_of_their_mean_size": 23.1}}}]}